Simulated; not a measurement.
{"formula": "Ba2MnScS5", "space_group": "Cmc2_1", "property": "magnetic ground state among collinear orders", "method": {"name": "r²SCAN+rVV10", "program": "dft", "known_error": "On insulators without a U in our tests, it told rightly whether a magnet has a net moment or is an antiferromagnet in 124 of 135, missed measured ordered moments by 0.4 μB on average, and gave an order to 9 of 22 that really have none. Its competing phases and elements may have used one too. Put on one zero, their energies agreed within 0.13 meV per atom in nine of ten, but about one magnetic run in fifty ended in another state."}, "notes": ["The moments are spins alone, and a site's is that within a sphere whose radius is about 0.4 of its atom's shortest bond.", "A label such as S5 counts that element's sites, in the structure's order.", "Without a U, the gap in r²SCAN+rVV10 of a compound with moments on an open d shell can be several times too narrow."], "caution": "Some of these results are doubtful; see the notes after them.", "structure": {"cell": {"a": 4.081, "b": 17.463, "c": 12.451}, "sites": [["Ba", "4a", 0, 0.1255, 0], ["Ba", "4a", 0, 0.1276, 0.3622], ["Mn", "4a", 0, 0.4394, 0.2486], ["Sc", "4a", 0, 0.2004, 0.6684], ["S", "4a", 0, 0.0382, 0.6701], ["S", "4a", 0, 0.3085, 0.0388], ["S", "4a", 0, 0.3123, 0.3121], ["S", "4a", 0, 0.3396, 0.6799], ["S", "4a", 0, 0.4964, 0.4075]], "relaxed_in": "r²SCAN+rVV10", "starting_structure": "a calculated one from the Alexandria database"}, "values": {"magnetic_order": "antiferromagnetic", "kind_of_order_is_decided_in_this_method": true, "net_moment_μB_per_formula_unit": 0.0, "site_moments_μB": {"Mn": [3.41, -3.41], "S5": [0.06, -0.06]}, "list_of_orders": [{"order": "the ground state's order (spins opposed in all of the Mn–Mn pairs at 4.08 Å, all at 6.58 Å and half at 8.97 Å)", "energy_meV_per_magnetic_atom": -68}, {"order": "spins opposed in all of the Mn–Mn pairs at 4.08 Å, half at 6.58 Å and half at 8.97 Å", "energy_meV_per_magnetic_atom": -57}, {"order": "spins opposed in all of the Mn–Mn pairs at 4.08 Å, none at 6.58 Å and half at 8.97 Å", "energy_meV_per_magnetic_atom": -47}, {"order": "parallel spins", "energy_meV_per_magnetic_atom": 0}]}, "ground_state": {"method": "r²SCAN+rVV10", "program": "dft", "energy_above_hull_meV_per_atom": 63}, "notes_on_the_results": {"notes": ["By their coarse meshes of k-points, the list's energies can be several meV off.", "Spins are opposed in all of the Mn–Mn pairs at 4.08 Å. The spins form alternating (112) layers, 3.3 Å apart.", "This is the lowest state found from 17 collinear starts. The list's distances and energies, per Mn, are from rougher runs with fewer k-points, on one structure close to the final one. With the two compared states relaxed and with the full k-points, this state lies 16.1 meV per Mn below parallel spins. The list leaves out further states, from +4.0 up. In the list, the state at 0 is a metal."]}}